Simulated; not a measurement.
{"formula": "Ti2Ni2InBi", "space_group": "I-42d", "property": "dielectric response", "method": {"name": "r²SCAN perturbation theory, at 0 K", "program": "dft", "known_error": "In our tests of r²SCAN on salts of Pb or Bi, without spin–orbit coupling, the static permittivity was typically 17% from the measured one and up to 68% (12 crystals), and the electronic permittivity was typically 26% too low where it was over 10 (6 crystals)."}, "notes": ["The indices and the reflectance, at normal incidence, hold well below the gap and above the vibrations, and the polarisability is by Clausius and Mossotti's relation. A single permittivity is a mean over directions, and the single index and the reflectance follow from the mean electronic permittivity. The principal indices are listed lowest first, and the birefringence is their spread.", "Tensors have x along a and y in the plane of a and b, and a Born tensor is that of the atom at its site's listed position, with a row for each direction of the field.", "The listed frequencies are harmonic, at Γ and transverse, with each degenerate set given once. Stability away from Γ wasn't calculated.", "The static permittivity is for a cell that keeps its shape, so it leaves out any part from a piezoelectric strain.", "The remaining notes are on the crystal's structure and ground state.", "Without spin–orbit coupling, the gap in r²SCAN of a compound of Pb, Bi or Po can be far wider than the real one, as it is in PbTe and Bi₂Te₃."], "caution": "Some of these results are doubtful; see the notes after them.", "structure": {"cell": {"a": 5.971, "c": 11.973}, "sites": [["Ti", "8c", 0, 0, 0.2436], ["Ni", "8d", 0.2489, 0.25, 0.125], ["In", "4a", 0, 0, 0], ["Bi", "4b", 0, 0, 0.5]], "relaxed_in": "r²SCAN", "starting_structure": "a calculated one from the Open Quantum Materials Database"}, "values": {"static_permittivity": 31.3, "electronic_permittivity": 23.9, "ionic_permittivity": 7.44, "refractive_index": 4.89, "principal_refractive_indices": [4.884, 4.884, 4.894], "birefringence": 0.01, "reflectance_below_the_gap": 0.436, "electronic_polarisability_Å3_per_formula_unit": 22.5, "static_permittivity_tensor": [[31.3, 0, 0], [0, 31.3, 0], [0, 0, 31.3]], "electronic_permittivity_tensor": [[23.8, 0, 0], [0, 23.8, 0], [0, 0, 24.0]], "born_charges_e": [{"site": "Ti", "mean": 2.83, "tensor": [[2.99, 0.48, 0], [0.5, 2.68, 0], [0, 0, 2.81]]}, {"site": "Ni", "mean": -3.99, "tensor": [[-4.01, 0, 0], [0, -3.99, -0.12], [0, -0.42, -3.98]]}, {"site": "In", "mean": 0.88, "tensor": [[0.91, 0.07, 0], [-0.07, 0.91, 0], [0, 0, 0.82]]}, {"site": "Bi", "mean": 1.44, "tensor": [[1.41, -0.14, 0], [0.14, 1.41, 0], [0, 0, 1.51]]}], "infrared_active_frequencies_cm-1": [83, 88, 106, 110, 195, 204, 206, 207, 233, 234, 238, 240, 244, 251], "permittivity_that_each_adds": [0.0, 0.0, 0.03, 0.01, 0.06, 0.01, 0.08, 0.01, 0.98, 2.96, 0.69, 1.44, 0.26, 0.91], "other_optical_frequencies_cm-1": [93, 120, 206, 206, 221, 224, 228, 235, 250], "highest_polar_longitudinal_frequency_cm-1": 274}, "ground_state": {"method": "r²SCAN", "program": "dft", "energy_above_hull_meV_per_atom": 0, "magnetic_order": "none"}, "notes_on_the_results": {"notes": ["The k-mesh may be coarse for the vibrations. It wasn't refined further, since a small error in their forces would change the static permittivity by under 4%.", "The least direct gap is only 0.47 eV in r²SCAN, whose gaps are usually too narrow, and spin–orbit coupling is left out, so the electronic permittivity and the figures that follow from it may be far off.", "Of the 7.44 that the ions add to the mean permittivity, 2.96 comes from the vibration at 234 cm⁻¹ (kinetic energy 47% Ni and 42% Ti), 1.44 from that at 240 cm⁻¹ (56% Ni and 37% Ti) and 0.98 from that at 233 cm⁻¹ (78% Ni and 13% In). The polar vibrations' mean frequency, weighted by what each adds and taken over inverse squares, is 237 cm⁻¹.", "The lowest optical vibration's kinetic energy is 76% Bi and 11% Ni, and the highest one's 80% Ti."]}, "run_times": {"this_property": ["r²SCAN DFPT Γ-point phonons, permittivity and Born charges with their ground state (12 atoms, 200 k-points, further k-points of its own for the field's response): 2.5 min on 16 vCPUs (Intel Xeon)."]}}